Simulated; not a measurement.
{"formula": "RbPuSnBr6", "space_group": "P1", "property": "band gap", "method": {"name": "HSE06, without phonons or spin–orbit coupling", "program": "dft", "known_error": "We have no test on such magnets, and in our tests on four magnetic dioxides of actinides HSE06 missed the measured gap by 0.3 eV on average."}, "notes": ["The least direct gap is taken within one spin.", "Spin–orbit coupling, which is left out, splits a partly filled f shell, and may change this gap markedly.", "Coordinates of k are in the reciprocal axes of the conventional cell.", "The remaining notes are on the crystal's structure and ground state.", "The crystal's structure is within 0.1 Å of space group P3.", "A partly filled 5f shell has several states in r²SCAN, and a calculation can end in one that is up to 0.1 eV per atom above the lowest, with another gap and another ranking of the magnetic orders. An order of the 5f electrons can distort a crystal far more here than it really does: in our tests it strained a cubic one by 3.5%.", "r²SCAN puts the filled 5f levels of plutonium too high and the empty ones too low, so the real gap may be much wider than r²SCAN's, as it was by 1.5 to 2 eV in our tests of three dioxides.", "r²SCAN+rVV10 can choose the wrong magnetic order, or give one to a crystal that really has none."], "caution": "The crystal's structure or ground state is in some doubt; see the notes after the results.", "values": {"band_gap_eV": 3.21, "gap_type": "indirect", "valence_top_at": "zone-boundary point k = (0.5, 0, 0)", "conduction_bottom_at": "zone-boundary point k = (0.5, 0, −0.5)", "least_direct_gap_eV": 3.25, "least_direct_gap_at": "zone-boundary point k = (0.5, 0, 0)", "band_gap_with_spin_orbit_eV": null}, "structure": {"cell": {"a": 5.944, "b": 7.678, "c": 7.706, "alpha": 119.76, "beta": 90.06, "gamma": 90.11}, "sites": [["Rb", "1a", 0, 0, 0], ["Pu", "1a", 0.7024, 0.3334, 0.6667], ["Sn", "1a", 0.6699, 0.6666, 0.3318], ["Br", "1a", 0.4889, 0.2634, 0.9563], ["Br", "1a", 0.4898, 0.693, 0.7363], ["Br", "1a", 0.4918, 0.0382, 0.3045], ["Br", "1a", 0.9829, 0.9827, 0.559], ["Br", "1a", 0.9837, 0.4382, 0.4236], ["Br", "1a", 0.9855, 0.5754, 0.0186]], "relaxed_in": "r²SCAN+rVV10", "starting_structure": "a calculated one from the Alexandria database"}, "ground_state": {"method": "r²SCAN+rVV10", "program": "dft", "energy_above_hull_meV_per_atom": 37, "band_gap_eV": 1.05, "band_gap_with_spin_orbit_eV": 0.9, "magnetic_order": "ferromagnetic", "kind_of_order_is_decided_in_this_method": false}, "notes_on_the_results": {"notes": ["Both edges belong to the majority spin.", "HSE06 with spin–orbit coupling isn't set up here for magnets. The change that the coupling makes in r²SCAN+rVV10 would leave a gap of 3.05 eV, but what it does to this partly filled shell there needn't hold in HSE06.", "The remaining notes are on the crystal's structure and ground state.", "The crystal's relaxation began in space group C2 with 9 atoms in the primitive cell, and didn't keep that symmetry.", "The ground state's moments on plutonium are the spins alone, without the orbital moments that spin–orbit coupling brings. The real moments on plutonium, and their order, may be quite different, or they may vanish.", "The magnetic order is undecided, since the lowest states are too close to rank with confidence."]}, "run_times": {"this_property": ["HSE06 single point with band energies, 2 runs (9 atoms, 36 k-points, bands at 8 k-points, spin-polarised): 7.0 to 21 min each on 16 vCPUs (Intel Xeon).", "PBEsol+U single point, 2 runs (9 atoms, 8 k-points, spin-polarised): 14 to 74 s each on 4 vCPUs (Intel Xeon).", "PBEsol+U search for the lowest filling of the orbitals (9 atoms, 8 k-points, spin-polarised, light settings): 61 s on 4 vCPUs (Intel Xeon).", "Together these used 7.6 vCPU-hours."]}}